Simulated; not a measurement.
{"material": "amorphous SiO₂/largely crystalline HfO₂ with an oxide layer of 50% Al and 50% Ti, at 3.6×10¹⁴ cations/cm²", "family": "thinner and thicker dipole layers between amorphous silica and largely crystalline hafnia", "design": {"dopant": "Al", "codopant": "Ti", "share": 50, "cations": 4}, "added_cations_1e14_per_cm2": {"Al": 1.81, "Ti": 1.81}, "method": "Learned potentials made this structure. NEP89 quenched the two films, and PET-MAD relaxed them, and then, with every mass set to 25 u, melted the middle of the stack at 5000 K, held it at 3200 K for 4.5 ps, cooled it to 1400 K in 9 ps and then to 100 K, and relaxed it. r²SCAN at 500 eV (PAW, Γ point, dipole correction) then relaxed it for up to 12 steps, towards 0.12 eV/Å. Atoms tagged 0 stayed where the potentials put them, and those tagged 2 moved as one body. The undoped stacks' and crystalline oxides' values were calculated beforehand in the DFT code, with the same PAW files. A threshold shift is the vacuum step of a blank, which is the same stack with a layer of HfO₂, less this stack's. The blank's layer has as many cations as this one. What HSE06 adds to the blank is taken from a blank with eight. No cell was tested for whether bonds still join the silica to the hafnia.", "check_against_measurements": "At this dose the method failed its check. With La, Al and Y, mean shifts from the blank were 0.165 V off, where predicting no shift gives 0.166, though the three came out in the measured order. From the stack with no layer, which wasn't the check's zero, they were 0.05 V off. The measured values were interpolated or scaled from other doses, and the other elements and quantities are unchecked at this one. Measured with Al alone, in other stacks: +40 mV for each 10¹⁴/cm² (Suarez-Segovia et al., IEEE Electron Device Letters), and +0.12 V for 0.56 nm of its oxide (Zheng et al., IEEE Transactions on Electron Devices, 2022). Measured with Ti alone, in other stacks: about +0.25 V for 1 nm of its oxide (Maeng et al., Applied Physics Letters 96, 082905, 2010).", "limits": "There is no silicon channel, gate metal or fixed charge, and the layer was put at the interface by hand. The potentials have no explicit long-range electrostatics. PET-MAD's energies favour large dipoles more than r²SCAN's do, so it probably exaggerates differences between layers. The slab's free faces can set its gap. The melt's height is fixed by an assumed volume for each oxide, which the added thickness mostly repeats.", "note": "This is one small glass. Its step scatters from glass to glass by 0.6 to 1.2 V, depending on the layer, so only the mean of many is a prediction. A state's shares are as the DFT code divides it among the atoms, and another division would give other shares.", "zero_of_the_shifts": "The blank only adds HfO₂ to HfO₂, which should shift nothing, yet its vacuum step lies 0.21 ± 0.05 V from that of the stack with no layer, for an unknown cause. So the zero of these shifts is unsure by about that much, and those from the blank were mostly more negative than the measured ones.", "threshold_shift_of_all_cells_V": {"mean": 0.027, "standard_error": 0.071, "cells": 127, "mean_from_the_stack_with_no_layer": 0.244}, "r2SCAN": {"vacuum_step_hafnia_less_silica_eV": -1.008, "slab_gap_eV": 4.061, "highest_filled_state_shares": {"O": 0.95, "Si": 0.0, "Hf": 0.04, "Al": 0.01, "Ti": 0.0}, "lowest_empty_state_shares": {"O": 0.18, "Si": 0.01, "Hf": 0.02, "Al": 0.0, "Ti": 0.79}, "threshold_shift_V": -0.32, "largest_force_left_eV_per_angstrom": 0.101, "dopants": {"Al": {"effective_coordination_number": 4.38, "oxygen_bond_angstrom": 1.811, "share_of_its_oxygens_on_Si": 0.12, "share_of_its_oxygens_on_Hf": 0.88}, "Ti": {"effective_coordination_number": 3.86, "oxygen_bond_angstrom": 1.83, "share_of_its_oxygens_on_Si": 0.43, "share_of_its_oxygens_on_Hf": 0.57}}, "Si_O_Si_bridges": 45, "oxygens_on_one_Si": 6, "O_O_bonds": 0}, "structure_from_the_learned_potentials": {"cell_angstrom": [10.5, 10.5, 28.0], "elements": "O Si O O Si O O O Si O O O Si Si O O Si O O Si Si Si O O O O O O O Si Si O O Si O Si Si O Si O O O O O O O Si O O Si O Si O Si O Si O O O Si O O O Si O O Si Si O O O O O O Hf O O Hf O Hf O Hf O O Hf O O O O O O Hf O O Hf Hf O O Hf O Hf O O O O O O Hf Hf Hf O Hf O Hf Hf O Hf O O O O Hf O O O Hf Hf O O Hf O O O Hf O O Hf O O O Hf O O O O O O O Al O O Al Ti Ti O", "tags": "11101001111001111000000001101101110011010000100011111010011010010000101122212222121121212211212111112211211111222112112211221221122212111222122111111111111", "positions_angstrom": [[0.543, 8.65, 12.506], [9.72, 9.568, 12.369], [5.928, 6.101, 9.375], [5.727, 4.44, 7.563], [5.963, 8.318, 11.189], [9.86, 3.636, 6.163], [4.069, 10.345, 7.902], [7.373, 7.763, 10.563], [0.735, 1.65, 12.082], [6.828, 3.833, 9.908], [4.409, 6.442, 14.57], [3.89, 1.062, 5.56], [5.192, 7.603, 6.348], [6.1, 1.005, 11.093], [0.881, 4.704, 10.197], [3.203, 5.821, 9.449], [1.586, 6.008, 9.503], [2.062, 2.992, 5.912], [9.553, 6.292, 6.321], [6.739, 4.906, 8.721], [4.602, 10.347, 6.357], [10.162, 10.208, 6.789], [0.714, 2.523, 8.1], [4.682, 3.587, 5.475], [3.867, 2.398, 7.818], [8.409, 8.478, 16.414], [2.214, 1.252, 12.548], [0.279, 1.008, 5.992], [8.91, 2.29, 9.357], [8.429, 8.604, 9.653], [3.622, 2.554, 6.198], [1.256, 7.272, 10.455], [4.904, 1.436, 12.158], [9.415, 8.796, 15.114], [6.201, 0.14, 6.524], [4.479, 6.776, 9.191], [1.078, 7.202, 12.071], [0.626, 1.448, 10.485], [4.22, 1.172, 8.844], [3.332, 0.804, 10.199], [7.399, 4.626, 5.587], [4.439, 8.884, 5.65], [8.222, 4.952, 8.034], [5.248, 6.187, 5.553], [5.689, 1.343, 9.542], [1.017, 6.368, 8.029], [5.783, 4.693, 5.971], [9.318, 7.638, 8.657], [0.112, 5.909, 12.381], [0.021, 4.496, 11.588], [6.25, 9.914, 11.304], [3.491, 0.58, 11.844], [10.101, 0.636, 12.694], [8.778, 4.847, 6.488], [9.936, 10.31, 15.427], [7.301, 9.563, 7.027], [8.658, 9.953, 6.248], [0.555, 3.22, 12.435], [2.503, 6.97, 12.76], [10.303, 7.266, 7.413], [7.425, 1.856, 11.458], [10.142, 0.188, 8.343], [4.367, 7.405, 7.718], [8.063, 3.023, 10.519], [7.586, 9.566, 8.63], [0.325, 8.695, 6.759], [10.347, 1.604, 9.111], [0.586, 2.57, 6.484], [8.974, 4.113, 11.29], [6.732, 8.081, 6.624], [9.223, 9.448, 10.816], [4.66, 8.009, 10.249], [8.791, 9.564, 20.51], [5.292, 6.841, 20.71], [1.792, 8.315, 22.095], [6.971, 0.249, 18.939], [3.533, 1.919, 22.519], [0.038, 0.479, 20.989], [5.285, 4.312, 20.513], [0.038, 5.728, 20.996], [5.643, 7.578, 12.618], [5.294, 8.314, 22.1], [3.571, 5.424, 18.874], [3.067, 8.373, 15.191], [7.039, 0.477, 20.996], [5.417, 8.098, 16.768], [7.037, 1.917, 22.524], [7.183, 1.301, 14.441], [0.042, 9.61, 22.462], [1.789, 6.84, 20.707], [0.087, 8.308, 18.101], [8.805, 4.215, 18.477], [1.788, 1.591, 20.703], [5.773, 2.817, 16.557], [8.786, 3.064, 22.1], [1.786, 9.521, 18.421], [3.522, 0.172, 18.892], [7.039, 5.535, 18.837], [5.651, 2.487, 14.544], [1.865, 2.864, 16.823], [1.786, 3.063, 22.096], [7.045, 9.61, 22.472], [3.653, 9.598, 12.47], [10.488, 7.6, 15.225], [3.541, 7.171, 22.519], [5.306, 5.574, 16.897], [3.748, 2.955, 18.378], [5.36, 4.189, 18.339], [0.27, 1.639, 16.994], [3.73, 6.931, 16.533], [0.038, 1.916, 22.52], [3.539, 5.728, 20.994], [8.79, 6.841, 20.708], [3.555, 1.527, 16.897], [1.942, 4.255, 18.347], [8.788, 1.594, 20.707], [0.073, 6.663, 16.994], [5.945, 4.231, 13.625], [3.544, 9.613, 22.471], [0.043, 7.168, 22.524], [10.396, 3.007, 18.416], [8.671, 9.615, 18.262], [5.297, 9.561, 20.514], [5.289, 1.59, 20.71], [8.291, 0.807, 17.001], [8.792, 8.314, 22.097], [7.038, 5.726, 20.998], [0.142, 5.494, 18.849], [1.895, 5.798, 16.845], [3.538, 0.477, 20.993], [7.029, 4.359, 22.474], [1.795, 9.562, 20.51], [1.897, 0.288, 16.867], [5.286, 3.065, 22.099], [10.472, 0.261, 18.762], [3.285, 8.22, 18.1], [5.24, 9.361, 18.37], [8.78, 4.313, 20.516], [7.043, 7.167, 22.525], [1.786, 4.312, 20.513], [7.022, 6.832, 17.064], [0.031, 4.359, 22.47], [3.534, 4.362, 22.471], [7.178, 2.981, 18.53], [8.769, 9.001, 13.586], [7.164, 6.493, 15.02], [9.74, 2.456, 15.564], [7.143, 8.274, 18.573], [6.736, 1.504, 17.581], [3.895, 1.746, 14.976], [8.842, 5.621, 16.981], [8.696, 1.117, 15.228], [6.006, 6.031, 13.827], [3.695, 8.042, 13.574], [5.334, 0.406, 17.101]]}, "structure_after_r2SCAN": {"cell_angstrom": [10.5, 10.5, 28.0], "elements": "O Si O O Si O O O Si O O O Si Si O O Si O O Si Si Si O O O O O O O Si Si O O Si O Si Si O Si O O O O O O O Si O O Si O Si O Si O Si O O O Si O O O Si O O Si Si O O O O O O Hf O O Hf O Hf O Hf O O Hf O O O O O O Hf O O Hf Hf O O Hf O Hf O O O O O O Hf Hf Hf O Hf O Hf Hf O Hf O O O O Hf O O O Hf Hf O O Hf O O O Hf O O Hf O O O Hf O O O O O O O Al O O Al Ti Ti O", "tags": "11101001111001111000000001101101110011010000100011111010011010010000101122212222121121212211212111112211211111222112112211221221122212111222122111111111111", "positions_angstrom": [[0.62, 8.832, 12.325], [9.776, 9.715, 12.222], [5.94, 6.116, 9.361], [5.727, 4.44, 7.563], [5.978, 8.365, 11.148], [9.86, 3.636, 6.163], [4.069, 10.345, 7.902], [7.401, 7.789, 10.563], [0.795, 1.778, 12.04], [6.84, 3.848, 9.913], [4.543, 6.59, 14.549], [3.89, 1.062, 5.56], [5.192, 7.603, 6.348], [6.132, 1.042, 11.021], [0.858, 4.772, 10.163], [3.222, 5.8, 9.437], [1.613, 6.044, 9.492], [2.062, 2.992, 5.912], [9.553, 6.292, 6.321], [6.739, 4.906, 8.721], [4.602, 10.347, 6.357], [10.162, 10.208, 6.789], [0.714, 2.523, 8.1], [4.682, 3.587, 5.475], [3.867, 2.398, 7.818], [8.724, 8.721, 16.19], [2.252, 1.348, 12.532], [0.279, 1.008, 5.992], [8.927, 2.314, 9.364], [8.44, 8.62, 9.633], [3.622, 2.554, 6.198], [1.361, 7.33, 10.429], [4.971, 1.52, 12.103], [9.668, 8.951, 14.86], [6.201, 0.14, 6.524], [4.479, 6.776, 9.191], [1.127, 7.325, 12.04], [0.681, 1.484, 10.456], [4.22, 1.172, 8.844], [3.37, 0.824, 10.214], [7.399, 4.626, 5.587], [4.439, 8.884, 5.65], [8.222, 4.952, 8.034], [5.248, 6.187, 5.553], [5.711, 1.37, 9.48], [1.017, 6.368, 8.029], [5.783, 4.693, 5.971], [9.318, 7.638, 8.657], [0.116, 6.048, 12.317], [0.028, 4.61, 11.564], [6.267, 9.958, 11.236], [3.541, 0.653, 11.866], [10.09, 0.8, 12.612], [8.778, 4.847, 6.488], [10.298, 10.417, 15.125], [7.301, 9.563, 7.027], [8.658, 9.953, 6.248], [0.635, 3.346, 12.369], [2.505, 7.097, 12.815], [10.303, 7.266, 7.413], [7.449, 1.884, 11.431], [10.142, 0.188, 8.343], [4.367, 7.405, 7.718], [8.093, 3.067, 10.522], [7.586, 9.566, 8.63], [0.325, 8.695, 6.759], [10.347, 1.604, 9.111], [0.586, 2.57, 6.484], [8.99, 4.166, 11.291], [6.732, 8.081, 6.624], [9.228, 9.56, 10.71], [4.671, 8.025, 10.228], [9.195, 9.919, 20.182], [5.696, 7.196, 20.381], [2.196, 8.67, 21.767], [7.398, 0.588, 18.605], [3.938, 2.274, 22.191], [0.442, 0.834, 20.661], [5.689, 4.667, 20.185], [0.442, 6.083, 20.668], [5.668, 7.684, 12.586], [5.698, 8.669, 21.772], [3.955, 5.804, 18.468], [3.149, 8.468, 15.268], [7.444, 0.832, 20.668], [5.748, 8.291, 16.553], [7.442, 2.272, 22.196], [7.53, 1.512, 14.26], [0.446, 9.965, 22.134], [2.194, 7.196, 20.379], [0.509, 8.599, 17.733], [9.204, 4.53, 18.166], [2.192, 1.946, 20.375], [6.046, 3.021, 16.276], [9.19, 3.419, 21.772], [2.188, 9.803, 18.098], [3.918, 0.53, 18.552], [7.444, 5.828, 18.544], [5.934, 2.609, 14.244], [2.287, 3.113, 16.527], [2.19, 3.418, 21.768], [7.449, 9.966, 22.144], [3.719, 9.697, 12.515], [10.699, 7.723, 14.875], [3.945, 7.526, 22.191], [5.762, 5.759, 16.613], [4.109, 3.294, 18.147], [5.79, 4.407, 18.041], [0.674, 1.885, 16.633], [4.092, 7.048, 16.578], [0.442, 2.271, 22.192], [3.944, 6.083, 20.666], [9.195, 7.196, 20.38], [3.963, 1.8, 16.679], [2.296, 4.499, 18.026], [9.192, 1.949, 20.379], [0.462, 6.917, 16.674], [6.142, 4.415, 13.442], [3.948, 9.968, 22.143], [0.447, 7.523, 22.195], [10.79, 3.332, 18.007], [9.075, 9.923, 17.968], [5.701, 9.916, 20.186], [5.694, 1.945, 20.382], [8.778, 1.118, 16.669], [9.197, 8.67, 21.769], [7.443, 6.081, 20.669], [0.502, 5.809, 18.547], [2.22, 5.978, 16.552], [3.943, 0.832, 20.665], [7.433, 4.714, 22.146], [2.2, 9.917, 20.182], [2.292, 0.553, 16.548], [5.69, 3.42, 21.771], [10.883, 0.566, 18.446], [3.728, 8.52, 18.007], [5.65, 9.641, 18.081], [9.184, 4.668, 20.188], [7.447, 7.522, 22.197], [2.19, 4.667, 20.185], [7.404, 7.11, 16.802], [0.435, 4.714, 22.142], [3.939, 4.717, 22.143], [7.603, 3.268, 18.132], [8.845, 9.146, 13.431], [7.439, 6.755, 14.758], [10.272, 2.566, 15.069], [7.526, 8.589, 18.32], [7.168, 1.759, 17.187], [4.206, 1.884, 14.732], [9.223, 5.894, 16.662], [9.137, 1.281, 14.823], [6.139, 6.198, 13.763], [3.731, 8.143, 13.641], [5.768, 0.622, 16.766]]}, "run_times": ["melt and quench of 2 cells with the learned potential PET-MAD, 64 runs (155 atoms): 1,878 to 4,129 s each on 4 vCPUs (AMD EPYC, Intel Xeon).", "r²SCAN relaxation, 128 runs (155 atoms): 105 to 705 s each on 16 vCPUs (AMD EPYC, Intel Xeon).", "HSE06 single point, 4 runs (155 atoms): 358 to 824 s each on 16 vCPUs (AMD EPYC, Intel Xeon)."]}